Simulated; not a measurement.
{"formula": "Sc3ZnAl3Ge2", "space_group": "P-62m", "property": "optical response and colour of a metal", "method": {"name": "r²SCAN", "program": "dft", "known_error": "In our tests on 21 metals, its reflectance near 633 nm missed the measured one by 4 percentage points in the median, but by 19 to 28 in copper, TiN and AuAl₂, and in an earlier test by 38 in VN."}, "notes": ["The spectrum is that of independent particles, without local fields or spin–orbit coupling. The free electrons' damping isn't calculated, but taken as 0.1 eV. The transitions between bands are smeared by 0.1 eV, and their lifetimes, which would smooth peaks and dips, are left out.", "A reflectance is a flat surface's at normal incidence, and the colour is that of its mirror reflection in daylight. They and ε are means over polarisations. The film is free-standing and has that mean ε, and the sunlight is AM1.5G. The sphere is far smaller than the wavelength, and a value for a range is a mean over photon energy. The dip is the lowest clear local minimum from 390 to 750 nm, and its place is only rough.", "The lowest plasmon is taken as the first energy at which ε₁ rises through zero with an ε₂ under 2, or under 5 if that zero is sharp. The strongest peak of energy loss can lie far higher. Over 8 eV ε₁ often grazes zero, so the plasmon can be many eV wide, and another zero could have counted. Its energy hasn't been tested against measurement."], "structure": {"cell": {"a": 6.797, "c": 3.948}, "sites": [["Sc", "3f", 0.4003, 0, 0], ["Zn", "1a", 0, 0, 0], ["Al", "3g", 0.7551, 0, 0.5], ["Ge", "2d", "1/3", "2/3", 0.5]], "relaxed_in": "r²SCAN", "starting_structure": "a calculated one from the Alexandria database"}, "values": {"unscreened_plasma_energy_of_free_electrons_eV": 3.18, "least_unscreened_plasma_energy_over_polarisations_eV": 2.9, "polarisation_of_plasmon_and_onset": "across c", "lowest_plasmon_eV": 15.59, "interband_onset_eV": null, "reflectance_percent": {"450 nm": 53, "550 nm": 58, "633 nm": 55, "650 nm": 54}, "permittivity_at_633_nm": {"ε1": 12, "ε2": 29}, "dip_in_reflectance": {"wavelength_nm": 420, "reflectance_percent": 50}, "interband_ε2": {"0.5 eV": 24, "0.75 eV": 29, "1 eV": 27, "1.25 eV": 30, "1.5 eV": 25, "2 eV": 31, "3 eV": 17, "5 eV": 9.4}, "colour_CIELAB": {"L*": 80, "a*": -2, "b*": 5, "C*": 5}, "sunlight_absorbed_by_an_opaque_piece_percent": 44, "daylight_through_a_10_nm_film_percent": 15, "width_of_hyperbolic_range_eV": 0.0, "absorption_of_a_small_sphere_in_water_um2_per_um3": {"400 to 700 nm": 11, "700 to 1350 nm": 3.9}, "mean_interband_ε2_from_800_to_2500_nm": 27}, "ground_state": {"method": "r²SCAN", "program": "dft", "energy_above_hull_meV_per_atom": 6, "magnetic_order": "none"}, "notes_on_the_results": {"notes": ["The free electrons' plasma energy is 3.18 eV (3.3 across c and 2.9 along c). The plasmon is given for light polarised across c, where the crystal conducts best. That polarisation's ε₁ first rises through zero at 0.52 eV, but with an ε₂ of 28 that is too damped to count as a plasmon. The lowest zero that is sharp, or has little loss, is the plasmon at 15.59 eV.", "Up to 8 eV, the mean ε₂ of the transitions between bands has local peaks of 30 at 1.2 eV and 33 at 2.1 eV. For light polarised across c, the ε₂ of the transitions between bands is already over 1 at 0.3 eV, the lowest energy that is looked at, so no onset is given. A clear window, in which it stays under 1 just above the plasmon, is looked for only where the plasmon lies under 5 eV.", "At 633 nm, depending on the polarisation, it reflects 58% across c and 49% along c, a contrast of 10 points by the unrounded values.", "The absorption of a small sphere of it in water has no strong, clear peak between 0.5 and 5 eV, but rises to 56 μm² per μm³ by 5 eV. The sphere's plasmon needs ε₁ near −3.5 and a small ε₂.", "From 2.19 eV to 3.72 eV, ε₁ is negative for one polarisation and positive for another, and that is the widest of several such stretches. But to count as hyperbolic it has to be larger in size than ε₂ in both, and no such range is 0.05 eV wide. Within that stretch it comes nearest at 3.48 eV, where ε is −4.2 + 17i across c and 5.3 + 22i along c."]}, "run_times": {"this_property": ["r²SCAN single point with independent-particle optics (9 atoms, 539 k-points, 104 bands, k·p interpolation between the k-points): 70 s on 4 vCPUs (AMD EPYC)."]}}